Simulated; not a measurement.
{"formula": "TlZnF6", "space_group": "R-3", "property": "magnetic ground state among collinear orders", "method": {"name": "r²SCAN", "program": "dft", "known_error": "On oxides and halides that come out as metals without a U in our tests, it told rightly whether a magnet has a net moment or is an antiferromagnet in 25 of 44, and gave moments to 32 of 38 that have no magnetic order. Its competing phases and elements may have used any of our builds. Put on one zero, their energies agreed within 0.13 meV per atom in nine of ten, but about one magnetic run in fifty ended in another state."}, "notes": ["The moments are spins alone, and a site's is that within a sphere whose radius is about 0.4 of its atom's shortest bond.", "The values with spin–orbit coupling rest on a further run, with no atom moved and the spins started along c. All the others leave it out.", "Without a U, r²SCAN can turn an insulating oxide or halide with moments into a metal.", "r²SCAN can give a metal moments that are too large, or that the real one lacks, and can choose the wrong order."], "caution": "Some of these results are doubtful; see the notes after them.", "values": {"magnetic_order": "ferromagnetic", "kind_of_order_is_decided_in_this_method": true, "net_moment_μB_per_formula_unit": 1.0, "magnetisation_T": 0.11, "site_moments_μB": {"Tl": 0.04, "Zn": 0.25, "F": 0.12}, "spin_polarisation_at_fermi_level_percent": -100, "whole_band_gap_of_the_insulating_spin_eV": 3.73, "with_spin_orbit": {"sizes_of_spin_moments_μB": {"Zn": 0.25}, "net_spin_moment_μB_per_formula_unit": 1.0}, "without_it_on_the_same_k_points": {"sizes_of_spin_moments_μB": {"Zn": 0.25}, "net_spin_moment_μB_per_formula_unit": 1.0}, "list_of_orders": [{"order": "parallel spins", "energy_meV_per_magnetic_atom": 0}, {"order": "spins opposed in 1/3 of the Zn–Zn pairs at 5.17 Å and 1/6 at 5.61 Å", "energy_meV_per_magnetic_atom": 17.3}, {"order": "spins opposed in 2/3 of the Zn–Zn pairs at 5.17 Å and 1/3 at 5.61 Å", "energy_meV_per_magnetic_atom": 25}, {"order": "spins opposed in 2/3 of the Zn–Zn pairs at 5.17 Å and 2/3 at 5.61 Å", "energy_meV_per_magnetic_atom": 34}]}, "structure": {"cell": {"a": 5.172, "c": 14.249}, "sites": [["Tl", "3a", 0, 0, 0], ["Zn", "3b", 0, 0, 0.5], ["F", "18f", 0.022, 0.3704, 0.2457]], "relaxed_in": "r²SCAN", "starting_structure": "a calculated one from the Alexandria database"}, "ground_state": {"method": "r²SCAN", "program": "dft", "energy_above_hull_meV_per_atom": 79}, "notes_on_the_results": {"notes": ["By their coarse meshes of k-points, the list's energies can be several meV off.", "The polarisation is averaged over about 0.1 eV, and is negative since it favours the minority spin.", "This is the lowest state found from eight collinear starts. The list's distances and energies, per Zn, are from rougher runs with fewer k-points, on the structure relaxed from parallel spins. With the full k-points, and relaxed only where that promised a gain, the best other state of short period (spins opposed in 2/3 of the pairs at 5.17 Å and 1/3 at 5.61 Å) lies 24 meV per Zn higher. An order that turns over less often, as with two layers up and two down, or unevenly, as with one spin in four, lies closer to parallel spins, at +15.2 meV per Zn with the full k-points, but isn't counted as the best other state. The list leaves out further states, from +36 up.", "The Zn ions lie on a symmetry axis and, by a rough count from the net moment, may have their d level partly filled. Uniform strains that split it led to no clearly lower state, but no run started from a Jahn–Teller distortion that alternates from ion to ion. So r²SCAN could have missed a gap that needs such a distortion, or an order of the orbitals or charges.", "It is a half-metal, with its gap in the majority spin."]}}